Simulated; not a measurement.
{"formula": "NaTlCaCl4", "space_group": "Imma", "property": "Bader charges", "method": {"name": "r²SCAN+rVV10, with Bader's analysis of the density", "program": "our DFT code", "known_error": "In our tests on over 100 crystals, our DFT code's and VASP's mean charges of an element differed by 0.01 e in the median, and by about 0.3 e at most, in perchlorates, where our DFT code's match a calculation with all the electrons."}, "notes": ["A Bader charge is not an oxidation state: in a salt it's usually smaller, and in an alloy it also counts how the atoms share the space.", "Our own script averages the atoms' charges, and gives any maximum of the density on a bond between two like atoms of a non-metal or metalloid to those atoms.", "The values leave out spin–orbit coupling.", "The remaining notes are on the crystal's structure and ground state.", "Without spin–orbit coupling, the gap in r²SCAN+rVV10 of a halide of Tl or Pb is typically about 10% too narrow.", "With spin–orbit coupling a gap in r²SCAN+rVV10 is usually too narrow, so it needn't be nearer the real one than the gap without."], "caution": "The crystal's structure or ground state is in some doubt; see the notes after the results.", "values": {"mean_charges_e": {"Na": 0.89, "Tl": 0.75, "Ca": 1.6, "Cl": -0.81}, "mean_basin_volumes_Å3": {"Na": 10.0, "Tl": 32.6, "Ca": 13.2, "Cl": 35.9}}, "structure": {"cell": {"a": 8.428, "b": 9.609, "c": 10.014}, "sites": [["Na", "4a", 0, 0, 0], ["Tl", "4e", 0, 0.25, 0.686], ["Ca", "4c", 0.25, 0.25, 0.25], ["Cl", "8h", 0, 0.0663, 0.2673], ["Cl", "8i", 0.2036, 0.25, -0.0169]], "relaxed_in": "r²SCAN+rVV10", "starting_structure": "a calculated one from the Alexandria database"}, "ground_state": {"method": "r²SCAN+rVV10", "program": "our DFT code", "energy_above_hull_meV_per_atom": 65, "magnetic_order": "none"}, "notes_on_the_results": {"notes": ["The remaining notes are on the crystal's structure and ground state.", "The crystal's relaxation moved far from the starting structure."]}, "run_times": {"this_property": ["Our DFT code, r²SCAN+rVV10 single point with Bader charges (14 atoms, 96 k-points): 50 s on 4 vCPUs (Intel Xeon)."]}}